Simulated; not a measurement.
{"formula": "Zr2VMo3", "space_group": "R-3m", "property": "orbital make-up of the electronic states", "method": {"name": "r²SCAN, with Löwdin's projections of the states", "program": "our DFT code", "known_error": "In our tests on 61 crystals, our DFT code and VASP agreed within 0.05 eV on a centre and 1 point on a share nine times in ten, but another choice of orbitals often changes a share by 10 to 60% of itself, and typically moves a centre by 0.1 eV, or by 0.3 for an early metal's d and 0.7 for a metal's p."}, "notes": ["Our DFT code projects the states on free atoms' orbitals, made orthogonal by Löwdin's method, and our own script averages over energy, so counts and shares are approximate.", "A shell's centre is the mean energy of the middle 80% of its filled states, over all its element's atoms, and its marks are the means around their 10% and 90% points. Its count includes its share of the bonds, so a formally empty shell has one too.", "Energies are from the Fermi level, and states are counted down to −17 eV. A shell may have gaps between its marks, so its centre is a mean and needn't be a level. Weight in a distant band can pull a mark far out, and the centre too.", "Densities of states are of both spins, and are converged to about 5%, except beside narrow peaks and in dips. Those at the Fermi level are averaged over about 0.1 eV, so beside a steep edge they take in its tail.", "The rest of the states lies in shells that aren't named, such as most elements' outer s, or in no orbital, as between the atoms. Most metals' empty p shells aren't projected on, so their neighbours' counts and shares take in part of that weight."], "structure": {"cell": {"a": 5.317, "c": 13.082}, "sites": [["Zr", "6c", 0, 0, 0.375], ["V", "3a", 0, 0, 0], ["Mo", "9d", 0.5, 0, 0.5]], "relaxed_in": "r²SCAN", "starting_structure": "a calculated one from the Alexandria database"}, "values": {"filled_shells": {"Zr 4d": {"electrons_per_atom": 2.9, "centre_eV": -1.49, "lower_mark_eV": -3.4, "upper_mark_eV": -0.4}, "V 3d": {"electrons_per_atom": 3.8, "centre_eV": -1.35, "lower_mark_eV": -3.1, "upper_mark_eV": -0.3}, "Mo 4d": {"electrons_per_atom": 5.3, "centre_eV": -2.06, "lower_mark_eV": -3.6, "upper_mark_eV": -0.7}}, "states_at_the_fermi_level_per_eV_per_atom": 0.71, "mean_states_per_eV_per_atom_in_ranges_from_the_fermi_level": {"−1.5 to 0 eV": 1.34, "−0.3 to 0 eV": 0.81, "0 to 0.3 eV": 0.59, "0 to 1.5 eV": 0.86}, "shares_at_the_fermi_level_percent": {"V 3d": 30, "Mo 4d": 27, "Zr 4d": 27, "the rest": 17}, "states_at_the_fermi_level_per_eV_per_atom_of_its_element": {"Zr 4d": 0.56, "V 3d": 1.27, "Mo 4d": 0.38}}, "ground_state": {"method": "r²SCAN", "program": "our DFT code", "energy_above_hull_meV_per_atom": 0, "magnetic_order": "none"}, "notes_on_the_results": {"notes": ["Within 1.5 eV of the Fermi level the density of states, per eV and atom and averaged over about 0.1 eV, is highest (1.81) at −0.65 eV. It stays above half of that from −2.33 to −0.23 eV, which reaches beyond those 1.5 eV. Within 1.5 eV of the Fermi level it is lowest (0.49) at +0.45 eV."]}, "run_times": {"this_property": ["Our DFT code, r²SCAN single point with density of states (6 atoms, 8×8×8 k-mesh, 15×15×15 k-mesh for the density of states): 14 s on 16 vCPUs (AMD EPYC)."]}}